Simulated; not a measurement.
{"formula": "Sr2Pt3InGa4", "space_group": "P-4m2", "property": "orbital make-up of the electronic states", "method": {"name": "r²SCAN, with Löwdin's projections of the states", "program": "our DFT code", "known_error": "In our tests on 61 crystals, our DFT code and VASP agreed within 0.05 eV on a centre and 1 point on a share nine times in ten, but another choice of orbitals often changes a share by 10 to 60% of itself, and typically moves a centre by 0.1 eV, or by 0.3 for an early metal's d and 0.7 for a metal's p."}, "notes": ["Our DFT code projects the states on free atoms' orbitals, made orthogonal by Löwdin's method, and our own script averages over energy, so counts and shares are approximate.", "A shell's centre is the mean energy of the middle 80% of its filled states, over all its element's atoms, and its marks are the means around their 10% and 90% points. Its count includes its share of the bonds, so a formally empty shell has one too.", "Energies are from the Fermi level, and states are counted down to −12 eV, or −17 for In 5s, In 5p, Ga 4s and Ga 4p. A shell may have gaps between its marks, so its centre is a mean and needn't be a level. Weight in a distant band can pull a mark far out, and the centre too.", "Densities of states are of both spins, and are converged to about 5%, except beside narrow peaks and in dips. Those at the Fermi level are averaged over about 0.1 eV, so beside a steep edge they take in its tail.", "The rest of the states lies in shells that aren't named, such as most elements' outer s, or in no orbital, as between the atoms. Most metals' empty p shells aren't projected on, so their neighbours' counts and shares take in part of that weight.", "The empty d shell of Sr is projected on for the shares, and not for the counts.", "The d shell of Sr is wide enough to take in part of the neighbours' states, so its weight at the Fermi level can be too high.", "These states are calculated without spin–orbit coupling, which would split In 5p and Pt 5d."], "values": {"filled_shells": {"Pt 5d": {"electrons_per_atom": 9.1, "centre_eV": -3.38, "lower_mark_eV": -4.9, "upper_mark_eV": -1.9}, "In 5s": {"electrons_per_atom": 1.0, "centre_eV": -6.3, "lower_mark_eV": -9.3, "upper_mark_eV": -1.6}, "In 5p": {"electrons_per_atom": 2.3, "centre_eV": -3.61, "lower_mark_eV": -7.7, "upper_mark_eV": -0.6}, "Ga 4s": {"electrons_per_atom": 1.3, "centre_eV": -6.57, "lower_mark_eV": -9.1, "upper_mark_eV": -1.5}, "Ga 4p": {"electrons_per_atom": 2.3, "centre_eV": -3.14, "lower_mark_eV": -6.8, "upper_mark_eV": -0.4}}, "states_at_the_fermi_level_per_eV_per_atom": 0.48, "mean_states_per_eV_per_atom_in_ranges_from_the_fermi_level": {"−1.5 to 0 eV": 0.43, "−0.3 to 0 eV": 0.47, "0 to 0.3 eV": 0.49, "0 to 1.5 eV": 0.38}, "shares_at_the_fermi_level_percent": {"Ga 4p": 44, "Sr 4d": 20, "Pt 5d": 19, "In 5p": 5, "Ga 4s": 4, "In 5s": 1, "the rest": 7}, "states_at_the_fermi_level_per_eV_per_atom_of_its_element": {"Sr 4d": 0.47, "Pt 5d": 0.3, "In 5s": 0.039, "In 5p": 0.26, "Ga 4s": 0.048, "Ga 4p": 0.53}}, "structure": {"cell": {"a": 4.363, "c": 10.834}, "sites": [["Sr", "2g", 0, 0.5, 0.2579], ["Pt", "1a", 0, 0, 0], ["Pt", "2g", 0, 0.5, 0.6221], ["In", "1b", 0.5, 0.5, 0], ["Ga", "1c", 0.5, 0.5, 0.5], ["Ga", "1d", 0, 0, 0.5], ["Ga", "2g", 0, 0.5, 0.8548]], "relaxed_in": "r²SCAN", "starting_structure": "a calculated one from the Alexandria database"}, "ground_state": {"method": "r²SCAN", "program": "our DFT code", "energy_above_hull_meV_per_atom": 32, "magnetic_order": "none"}, "notes_on_the_results": {"notes": ["Within 1.5 eV of the Fermi level the density of states, per eV and atom and averaged over about 0.1 eV, is highest (0.51) at −1.05 eV. Within 1.5 eV of the Fermi level it is lowest (0.26) at +1.40 eV."]}, "run_times": {"this_property": ["Our DFT code, r²SCAN single point with density of states, 2 runs (10 atoms, 256 k-points, 1,350-point k-mesh for the density of states): 29 to 34 s each on 16 vCPUs (AMD EPYC).", "Of these, the runs added for the analysis of the shells (methods run: r²SCAN) used 7.7 vCPU-minutes.", "Of these, the runs added for the analysis of the Fermi level (methods run: r²SCAN) used 9.1 vCPU-minutes.", "A calculation may also rest on runs that weren't added for it."]}}